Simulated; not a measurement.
{"formula": "CoIr2", "space_group": "Cm", "property": "magnetocrystalline anisotropy and orbital moments", "method": {"name": "r²SCAN with spin–orbit coupling, in the projected form, by second variation, summed by tetrahedra, without the spins' canting", "program": "dft", "known_error": "On 20 ferromagnetic metals in our tests, given their measured structures and orders, it had the measured easy direction for 16 and the anisotropy constant within a factor of two for 10, but another order can reverse its sign. r²SCAN has no unique form for spins that can tilt. On 60 random magnets with small cells, in the DFT code but with smearing, older PAW data and coarser k-meshes, the spin–orbit part in its multicollinear form, which we trust less, differed from the projected form's by a median of 21%, and had the other sign for 6."}, "notes": ["The anisotropy field is 2K/M, the magnetic hardness is √(K/μ₀M²), and the bound on the energy product is for a coercivity as large as that field.", "With so heavy an element, second variation can be a third off a self-consistent result.", "The anisotropy is for 0 K, and includes the dipolar energy. We haven't tested the orbital moments against measurements.", "An element's sites are numbered as they come in the structure.", "The remaining notes are on the crystal's structure and ground state.", "r²SCAN puts the magnetic metals Cr, Fe and Co too low in energy beside many of their compounds, so one that has been made can seem unstable, most of all where that element is among its competing phases.", "r²SCAN can give a metal moments that are too large, or that the real one lacks, and can choose the wrong order."], "structure": {"cell": {"a": 9.701, "b": 2.691, "c": 6.326, "beta": 103.87}, "sites": [["Co", "2a", 0, 0, 0], ["Co", "2a", 0.3375, 0, 0.6791], ["Ir", "2a", 0.0577, 0, 0.6238], ["Ir", "2a", 0.3924, 0, 0.284], ["Ir", "2a", 0.6686, 0, 0.3386], ["Ir", "2a", 0.7258, 0, 0.9492]], "relaxed_in": "r²SCAN", "starting_structure": "a calculated one from the Alexandria database"}, "values": {"anisotropy_constant_MJ_per_m3": 4.67, "anisotropy_energy_meV_per_magnetic_atom": 1.2, "easy_axis": "[1 0 0.58]", "hard_axis": "[−0.10 0 1]", "direction_is_clear_of_the_k_point_error": true, "anisotropy_field_T": 15, "magnetic_hardness_parameter": 3.0, "bound_on_the_energy_product_kJ_per_m3": 130, "spin_magnetisation_T": 0.81, "orbital_moments_μB": {"spins along [1 0 0.58]": {"Co1": 0.085, "Co2": 0.084, "Ir1": 0.017, "Ir2": 0.035, "Ir3": 0.041, "Ir4": 0.046}, "spins along b": {"Co1": 0.077, "Co2": 0.075, "Ir1": 0.055, "Ir2": 0.053, "Ir3": 0.014, "Ir4": 0.063}}}, "ground_state": {"method": "r²SCAN", "program": "dft", "energy_above_hull_meV_per_atom": 17, "magnetic_order": "ferromagnetic"}, "notes_on_the_results": {"notes": ["Spin–orbit coupling is added to the collinear state by second variation. In r²SCAN the spin moments within atomic spheres are Co1 2.20, Co2 2.15, Ir1 0.37, Ir2 0.29, Ir3 0.33, Ir4 0.49 μB. The magnetic atoms are taken to be those of Co1 and Co2.", "The easiest direction is [1 0 0.58]. Spins along b cost 1.17 meV per magnetic atom more, and along [−0.10 0 1], the hardest, 1.45. The barrier between the first two is K = 4.67 MJ/m³, to within about 0.37 from the k-points and how they are summed.", "In meV per magnetic atom, the energy along b less that along [1 0 0.58] is made of +1.06 from spin–orbit coupling in second variation with smearing, +0.12 from removing the smearing and −0.02 from the dipolar fields between the atoms (without a sample's shape). Half the change in each element's spin–orbit energy is Co −0.29, Ir +1.32. That splits what two elements cause together equally between them, and would add up to the first part if second order were exact.", "Orbital moments are means over a site's atoms, projected on orthogonalised (Löwdin) atomic orbitals, in second variation, and positive where parallel to the atom's spin.", "The dipolar part is summed over the spin density of the run without spin–orbit coupling. It leaves out each atom's field on itself, taking an atom to be all the points that lie nearest to it. With touching spheres as the atoms, it would be −0.01 meV per magnetic atom, in place of −0.02.", "In its projected form, r²SCAN sees the spin density only along the direction that is being tested, so a tilt of the spins away from that direction has no exchange field. Symmetry lets the spins cant when they lie along some of these directions. The projected form leaves out the energy of that canting, which can exceed the whole anisotropy, and reverse its sign.", "The finest k-mesh has 12,960 points. The directions' energies are summed on it by tetrahedra, which have no smearing but converge more slowly with the k-mesh. The density, the spin and orbital moments and the elements' shares have a Gaussian smearing of 0.1 eV. The PAW data and the cutoff, of 627 eV, are the defaults of the DFT code."]}, "run_times": {"this_property": ["r²SCAN single point (6 atoms, 480 k-points, spin-polarised): 33 s on 8 vCPUs (Intel Xeon).", "NumPy and SciPy, dipolar sum over the spin density: 2 s on 8 vCPUs (Intel Xeon).", "r²SCAN single point with force-theorem magnetic anisotropy, continued from the converged state, 2 runs (6 atoms, 480 k-points, spin-polarised): 5.4 min (3,840-point k-mesh for the non-self-consistent bands) and 13 min (12,960-point k-mesh for the non-self-consistent bands) on 8 vCPUs (Intel Xeon).", "Together these used 2.6 vCPU-hours."]}}